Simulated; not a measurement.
{"formula": "Sr2ScRuO6", "space_group": "Fm-3m", "property": "band gap and magnetic moments under pressure", "method": {"name": "r²SCAN, from cells of slightly less and more volume with the shape and atoms relaxed, at 0 K", "program": "dft", "known_error": "In our tests of r²SCAN on nine mostly stiff crystals without moments, the gap's dE/d ln V was on average 1.0 eV from the measured one and its dE/dP 7 meV per GPa, though a soft crystal's error per GPa can be many times that, and those tests say nothing of a magnet's slopes."}, "notes": ["The remaining notes are on the crystal's structure and ground state.", "r²SCAN can choose the wrong magnetic order, or give one to a crystal that really has none."], "caution": "Some of these results are doubtful; see the notes after them.", "values": {"gap_slope_with_pressure_meV_per_GPa": -11.1, "gap_slope_with_log_volume_eV": 1.86, "least_direct_gap_slope_with_log_volume_eV": 1.31, "log_moment_slope_with_log_volume": 0.19, "hydrostatic_bulk_modulus_GPa": 168}, "structure": {"cell": {"a": 7.982}, "sites": [["Sr", "8c", 0.25, 0.25, 0.25], ["Sc", "4a", 0, 0, 0], ["Ru", "4b", 0.5, 0.5, 0.5], ["O", "24e", 0.2576, 0, 0]], "relaxed_in": "r²SCAN", "starting_structure": "a calculated one from the Alexandria database"}, "ground_state": {"method": "r²SCAN", "program": "dft", "energy_above_hull_meV_per_atom": 8, "band_gap_eV": 0.62, "magnetic_order": "antiferromagnetic"}, "notes_on_the_results": {"notes": ["With 2% less and more volume (steps of 0.02 in ln V), and the shape and atoms relaxed, in the same magnetic order, the pressure changes by +3.50 and −3.20 GPa, which is a bulk modulus of 168 GPa.", "The r²SCAN gap changes by −38 meV when squeezed and by +36 meV when stretched, so dE/d ln V is 1.86 eV and dE/dP is −11.1 meV per GPa.", "The least direct gap changes by −27 meV when squeezed and by +25 meV when stretched, so its dE/d ln V is 1.31 eV and its dE/dP is −7.8 meV per GPa.", "The integral of the spin density's size, which is 0.29 μB per atom, changes by −0.39% when squeezed and by +0.37% when stretched, so d ln m/d ln V is 0.19.", "Its elastic constants didn't settle whether the structure is mechanically stable, and these results are for it with its symmetry kept.", "The remaining notes are on the crystal's structure and ground state.", "The crystal lies 8 meV per atom above another structure of this formula, one from OQMD in space group C2/m.", "Without a U, the gap in r²SCAN of a compound with moments on an open d shell can be several times too narrow.", "The ground state leaves out spin–orbit coupling, which is strong on Ru, and can change or remove the moments, and with them the order and any gap."]}, "run_times": {"this_property": ["r²SCAN relaxation in a fixed cell, 5 runs (20 atoms, 150 k-points, spin-polarised): from 12 s (1 step) to 24 s (3 steps) on 16 vCPUs (AMD EPYC), summing to 90 s.", "r²SCAN single point with band energies, 3 runs (20 atoms, 150 k-points, bands at 28 k-points, spin-polarised): 13 to 16 s each on 16 vCPUs (AMD EPYC), summing to 42 s.", "Together these used 35 vCPU-minutes."]}}